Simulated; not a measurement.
{"material": "amorphous B₀.₇Nb₀.₃O₁.₈ on 4H-SiC", "family": "amorphous insulators on GaN and silicon carbide", "design": {"channel": "4H-SiC", "host": "B", "guest": "Nb", "share": 0.3, "nitrogen": 0}, "what": "one cell of amorphous B₀.₇Nb₀.₃O₁.₈", "formula": "Nb12B28O72", "method": "Quenched from the melt with the learned potential PET-MAD, which also gave the vibrations, and relaxed with its cell in r²SCAN (our DFT code). The gap with vibrations is from one snapshot, so its difference from the gap at rest is noisy. A gap is at Γ. It passes over one filled level for every 20 anions, and up to as many empty ones that are spread over fewer than ten atoms. The optical permittivity is from r²SCAN in VASP.", "check_against_measurements": {"summary": "Barriers for holes were compared with 18 photoemission values from three groups, mostly of simple oxides on GaN. A change of insulator within one group's values was 0.63 eV off, against 1.03 eV for predicting no change, but among the metal oxides alone it was hardly better than predicting no change. Barriers for electrons failed the same check (1.6 eV off, no better than no change), and oxynitrides, the interface's own dipole and the other properties are unchecked.", "properties": {"barrier for holes": {"bar": "missed, with an error in a change of 0.63 eV, where 0.5 was allowed and predicting no change gives 1.03", "least_change_taken_as_resolved": "0.65 eV"}}, "failed": {"barrier for electrons": "an error in a change of 1.63 eV, against a bar of 0.50 and 1.60 for predicting no change"}}, "known_limit": "Against 12 measured cases on GaN and SiC, ten of this method's conduction edges were within about 0.8 eV, as often high as low. MgO's was about 3 eV too low, and that of an oxide of Al and Ti 1.5 eV too high. So a change in the barrier for electrons between insulators was no better than predicting none.", "caveats": ["By our own rule, a cell is partly crystallised if its cations' strongest Bragg peak is over half a perfect crystal's. Glassy ones have 0.15 to 0.4 of it, and some lie between.", "The hybrid's gaps of these glasses can miss those of real films by about 2 eV either way. Silica's is 9.9 eV against a measured 8.9 (Afanas'ev and Stesmans, 2000), and MgO's barriers on GaN are 2.3 eV for holes and 0.1 for electrons, against a measured 1.2 and 2.8 (Supardan and colleagues, 2019)."], "quench_ps": 14.4, "partly_crystallised": false, "density_g_cm3": 2.469, "optical_permittivity_zz": 2.754, "gap_ev": {"r2scan": 4.098, "hse06": 5.26, "dielectric_dependent_pbe0": 7.138, "dielectric_dependent_pbe0_with_vibrations": 6.842}, "cations": {"B": {"anions_around": 3.0, "median_bond_angstrom": 1.369}, "Nb": {"anions_around": 5.583, "median_bond_angstrom": 1.942}}, "largest_force_left_ev_angstrom": 0.066, "structure_from_learned_potential": {"lattice_angstrom": [[11.974, 0.0, 0.0], [0.0, 11.974, 0.0], [0.0, 0.0, 11.974]], "sites_fractional": [["Nb", 0.3667, 0.0241, 0.2375], ["B", 0.9, 0.3163, 0.0084], ["O", 0.6703, 0.1246, 0.2627], ["B", 0.8459, 0.3677, 0.3144], ["O", 0.6636, 0.7691, 0.7519], ["O", 0.7508, 0.6334, 0.6025], ["Nb", 0.6098, 0.2692, 0.2693], ["Nb", 0.5555, 0.793, 0.2691], ["Nb", 0.6791, 0.6077, 0.7479], ["O", 0.4643, 0.6683, 0.2876], ["B", 0.1731, 0.1599, 0.0931], ["O", 0.0396, 0.9718, 0.1843], ["O", 0.2362, 0.1159, 0.5632], ["O", 0.2305, 0.339, 0.325], ["O", 0.0854, 0.8412, 0.3306], ["O", 0.704, 0.2004, 0.6379], ["O", 0.2855, 0.1193, 0.3441], ["O", 0.0949, 0.266, 0.4966], ["O", 0.4432, 0.3607, 0.8569], ["Nb", 0.5794, 0.5653, 0.3534], ["O", 0.6614, 0.3086, 0.121], ["O", 0.457, 0.1846, 0.1989], ["O", 0.2861, 0.1631, 0.115], ["Nb", 0.2446, 0.2299, 0.4432], ["O", 0.3684, 0.956, 0.0911], ["B", 0.486, 0.2728, 0.5101], ["O", 0.5295, 0.8827, 0.8557], ["O", 0.9035, 0.4808, 0.7681], ["O", 0.0247, 0.9158, 0.7509], ["O", 0.3334, 0.0719, 0.8765], ["O", 0.8262, 0.0078, 0.1225], ["B", 0.2201, 0.4533, 0.0444], ["Nb", 0.6968, 0.8957, 0.8616], ["B", 0.1956, 0.0776, 0.6582], ["O", 0.3734, 0.2961, 0.4983], ["O", 0.2493, 0.4209, 0.1496], ["B", 0.9858, 0.4231, 0.2846], ["B", 0.9093, 0.9063, 0.7425], ["O", 0.7577, 0.0353, 0.4603], ["B", 0.5086, 0.739, 0.5085], ["B", 0.1959, 0.8566, 0.3564], ["Nb", 0.722, 0.0432, 0.6235], ["O", 0.9048, 0.3787, 0.2119], ["O", 0.5219, 0.2786, 0.6173], ["O", 0.7085, 0.0319, 0.8042], ["O", 0.2667, 0.91, 0.2862], ["B", 0.7444, 0.9287, 0.117], ["O", 0.8015, 0.3705, 0.9901], ["O", 0.491, 0.9599, 0.2868], ["B", 0.2895, 0.8096, 0.9029], ["B", 0.0111, 0.908, 0.2753], ["O", 0.5238, 0.6184, 0.7927], ["O", 0.5118, 0.626, 0.4933], ["O", 0.1516, 0.1347, 0.7463], ["B", 0.3869, 0.2232, 0.1174], ["B", 0.1888, 0.4062, 0.2461], ["O", 0.546, 0.8126, 0.4306], ["B", 0.6921, 0.3548, 0.0221], ["B", 0.1704, 0.7551, 0.5306], ["O", 0.2856, 0.4241, 0.9556], ["B", 0.5566, 0.3455, 0.8637], ["O", 0.7063, 0.8863, 0.0196], ["O", 0.6111, 0.3945, 0.9516], ["O", 0.1286, 0.104, 0.0033], ["O", 0.4689, 0.7789, 0.61], ["O", 0.9932, 0.3737, 0.6317], ["O", 0.0452, 0.5652, 0.6575], ["O", 0.6911, 0.5071, 0.456], ["O", 0.9025, 0.2044, 0.0321], ["O", 0.1027, 0.8034, 0.6091], ["B", 0.4077, 0.8509, 0.0671], ["B", 0.7036, 0.535, 0.564], ["O", 0.1773, 0.6423, 0.5251], ["O", 0.0876, 0.4594, 0.259], ["O", 0.2003, 0.878, 0.909], ["O", 0.6182, 0.2863, 0.7896], ["O", 0.5468, 0.2476, 0.418], ["B", 0.3802, 0.3609, 0.9515], ["O", 0.3238, 0.7664, 0.8012], ["B", 0.1211, 0.5553, 0.5714], ["B", 0.1091, 0.8914, 0.6785], ["O", 0.776, 0.5893, 0.8688], ["B", 0.8805, 0.5413, 0.8621], ["O", 0.2329, 0.816, 0.4562], ["B", 0.0266, 0.4808, 0.9867], ["O", 0.6999, 0.8991, 0.2207], ["O", 0.747, 0.3241, 0.3338], ["O", 0.8558, 0.9518, 0.654], ["O", 0.6582, 0.4767, 0.654], ["B", 0.982, 0.4732, 0.6861], ["O", 0.1421, 0.4527, 0.5268], ["O", 0.0007, 0.3691, 0.9919], ["Nb", 0.1969, 0.0352, 0.8692], ["O", 0.8971, 0.1387, 0.2808], ["O", 0.0978, 0.1984, 0.169], ["O", 0.6698, 0.6752, 0.281], ["O", 0.9269, 0.4166, 0.3854], ["Nb", 0.4781, 0.7678, 0.7637], ["O", 0.4991, 0.8099, 0.1208], ["O", 0.8524, 0.8607, 0.8301], ["B", 0.0731, 0.3627, 0.5499], ["O", 0.9535, 0.5584, 0.9461], ["O", 0.2035, 0.9598, 0.6846], ["B", 0.6143, 0.2579, 0.6795], ["O", 0.3569, 0.7823, 0.9914], ["O", 0.5957, 0.9772, 0.6172], ["O", 0.1278, 0.5166, 0.0218], ["Nb", 0.9624, 0.1104, 0.1452], ["O", 0.9063, 0.9154, 0.3191], ["O", 0.4163, 0.2982, 0.0407], ["Nb", 0.7839, 0.0211, 0.3124], ["O", 0.5479, 0.4327, 0.2833]]}, "structure_after_r2scan": {"lattice_angstrom": [[12.134, -0.263, 0.206], [-0.263, 11.626, 0.135], [0.206, 0.135, 12.261]], "sites_fractional": [["Nb", 0.3505, 0.0228, 0.2468], ["B", 0.9059, 0.3003, 0.0227], ["O", 0.6538, 0.1023, 0.3001], ["B", 0.8489, 0.352, 0.3165], ["O", 0.7036, 0.8132, 0.7139], ["O", 0.7197, 0.6821, 0.5402], ["Nb", 0.6063, 0.2512, 0.2718], ["Nb", 0.5321, 0.7796, 0.2606], ["Nb", 0.7169, 0.6438, 0.6992], ["O", 0.4454, 0.6447, 0.273], ["B", 0.179, 0.1611, 0.0998], ["O", 0.0151, 0.9803, 0.2318], ["O", 0.209, 0.1717, 0.5677], ["O", 0.2552, 0.3595, 0.3042], ["O", 0.0596, 0.8421, 0.369], ["O", 0.6539, 0.1481, 0.6348], ["O", 0.2921, 0.1298, 0.36], ["O", 0.0877, 0.2921, 0.4447], ["O", 0.4586, 0.352, 0.8623], ["Nb", 0.5651, 0.548, 0.3343], ["O", 0.6676, 0.2696, 0.1241], ["O", 0.4593, 0.1804, 0.2017], ["O", 0.2866, 0.1696, 0.1378], ["Nb", 0.2482, 0.2565, 0.4315], ["O", 0.3509, 0.9589, 0.1023], ["B", 0.4821, 0.2847, 0.5068], ["O", 0.5718, 0.8092, 0.8796], ["O", 0.9188, 0.4433, 0.7651], ["O", 0.0238, 0.9691, 0.7372], ["O", 0.3738, 0.0919, 0.8867], ["O", 0.817, 0.0146, 0.1674], ["B", 0.2253, 0.4558, 0.0211], ["Nb", 0.7132, 0.8833, 0.885], ["B", 0.204, 0.1291, 0.6685], ["O", 0.3761, 0.3206, 0.4924], ["O", 0.2475, 0.436, 0.1278], ["B", 0.9974, 0.4012, 0.2866], ["B", 0.9113, 0.9446, 0.7471], ["O", 0.7074, 0.9688, 0.4928], ["B", 0.4913, 0.6974, 0.4961], ["B", 0.1696, 0.8719, 0.3786], ["Nb", 0.6888, 0.9937, 0.6463], ["O", 0.9354, 0.3018, 0.2492], ["O", 0.5202, 0.2905, 0.6106], ["O", 0.6859, 0.017, 0.8236], ["O", 0.2315, 0.9214, 0.2945], ["B", 0.7412, 0.9306, 0.1412], ["O", 0.8095, 0.3498, 0.0012], ["O", 0.4626, 0.9448, 0.2924], ["B", 0.3068, 0.8307, 0.8908], ["B", 0.9831, 0.8995, 0.312], ["O", 0.5745, 0.6274, 0.7508], ["O", 0.4873, 0.5831, 0.4714], ["O", 0.2025, 0.1867, 0.763], ["B", 0.3907, 0.2251, 0.1257], ["B", 0.1985, 0.4138, 0.2277], ["O", 0.525, 0.7809, 0.4196], ["B", 0.7004, 0.3187, 0.0259], ["B", 0.1703, 0.7804, 0.5583], ["O", 0.2988, 0.4201, 0.9435], ["B", 0.567, 0.3235, 0.8623], ["O", 0.7264, 0.8945, 0.0392], ["O", 0.6258, 0.3478, 0.9516], ["O", 0.1606, 0.1253, 0.998], ["O", 0.463, 0.7311, 0.5993], ["O", 0.9863, 0.3658, 0.5991], ["O", 0.0288, 0.562, 0.6437], ["O", 0.6885, 0.518, 0.4246], ["O", 0.9077, 0.189, 0.0613], ["O", 0.1215, 0.8231, 0.6496], ["B", 0.3932, 0.8572, 0.0686], ["B", 0.7192, 0.5656, 0.519], ["O", 0.176, 0.6654, 0.543], ["O", 0.0924, 0.4479, 0.2497], ["O", 0.2202, 0.9007, 0.886], ["O", 0.6171, 0.2739, 0.7754], ["O", 0.5402, 0.2481, 0.4194], ["B", 0.3916, 0.3584, 0.9529], ["O", 0.3586, 0.7948, 0.796], ["B", 0.1157, 0.5675, 0.5688], ["B", 0.1169, 0.9306, 0.6901], ["O", 0.8181, 0.6075, 0.8108], ["B", 0.8982, 0.5321, 0.8351], ["O", 0.2155, 0.8523, 0.4766], ["B", 0.031, 0.4728, 0.9715], ["O", 0.6799, 0.89, 0.2328], ["O", 0.7457, 0.3186, 0.3255], ["O", 0.8456, 0.9918, 0.6708], ["O", 0.7402, 0.5049, 0.6147], ["B", 0.9753, 0.4559, 0.6685], ["O", 0.1417, 0.4695, 0.5146], ["O", 0.0044, 0.3615, 0.0061], ["Nb", 0.2361, 0.067, 0.8709], ["O", 0.8723, 0.1113, 0.3417], ["O", 0.0982, 0.1819, 0.1743], ["O", 0.6475, 0.6674, 0.2557], ["O", 0.9143, 0.4449, 0.3525], ["Nb", 0.503, 0.7842, 0.7376], ["O", 0.4815, 0.8146, 0.1187], ["O", 0.8684, 0.883, 0.8355], ["B", 0.0683, 0.3739, 0.5192], ["O", 0.9575, 0.5445, 0.9263], ["O", 0.2092, 0.0067, 0.6885], ["B", 0.5956, 0.2398, 0.6728], ["O", 0.3496, 0.7951, 0.9863], ["O", 0.5405, 0.9349, 0.6783], ["O", 0.136, 0.513, 0.9865], ["Nb", 0.9465, 0.1224, 0.1982], ["O", 0.8746, 0.8825, 0.343], ["O", 0.4195, 0.3034, 0.048], ["Nb", 0.7592, 0.9926, 0.3471], ["O", 0.5479, 0.4118, 0.2618]]}, "run_times": ["r²SCAN and HSE06 on the channel's crystal in our DFT code (8 atoms): 8 s on 16 vCPUs (Intel Xeon).", "melt, quench and vibrations of the glass with PET-MAD, 6 runs (112 atoms): 1,916 to 3,108 s each on 4 vCPUs (AMD EPYC).", "r²SCAN relaxation of the glass in our DFT code, 6 runs (112 atoms): 292 to 1,281 s each on 16 vCPUs (AMD EPYC, Intel Xeon).", "levels of the glass in our DFT code, once with HSE06 and twice with dielectric-dependent PBE0, 6 runs (112 atoms): 316 to 474 s each on 16 vCPUs (AMD EPYC, Intel Xeon).", "melt and quench of the insulator on the channel with PET-MAD, 10 runs (292 atoms): 987 to 1,894 s each on 16 vCPUs (AMD EPYC, Intel Xeon).", "r²SCAN relaxation of the stack in our DFT code, 10 runs (388 atoms): 258 to 511 s each on 16 vCPUs (AMD EPYC, Intel Xeon)."]}